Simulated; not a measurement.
{"formula": "Ti2Te3", "space_group": "R-3c", "property": "relaxed structure and formation energy", "method": {"name": "r²SCAN+rVV10", "program": "dft", "known_error": "On compounds with a large volume per atom in our tests, it missed measured formation enthalpies by 0.06 eV per atom and volumes by 1.7% on average. Its competing phases and elements may have used any of our builds. Put on one zero, their energies agreed within 0.13 meV per atom in nine of ten, but about one magnetic run in fifty ended in another state."}, "notes": ["A learned potential took the relaxation's first steps, and DFT finished it. No distortion of lower symmetry was looked for, except any that an order of spins or orbitals brings, so the crystal may be unstable against one.", "The values with spin–orbit coupling rest on a further run, with no atom moved and the spins started along c. All the others leave it out.", "The hull is built from a list of measured and predicted phases of these elements, in the same method. Most of those were relaxed by a learned potential and then loosely by DFT, which in a few left the potential's cell as it was.", "In our tests the cohesive energies of 22 transition metals missed by 0.4 eV per atom on average, and a compound carries its elements' errors in proportion.", "The states at the Fermi level are averaged over about 0.1 eV.", "The formation energy is relative to ω-Ti (lower in r²SCAN+rVV10 than its usual form) and trigonal Te.", "r²SCAN+rVV10 can give a metal moments that are too large, or that the real one lacks, and can choose the wrong order."], "caution": "Some of these results are doubtful; see the notes after them.", "values": {"formation_energy_eV_per_atom": -0.837, "energy_above_hull_meV_per_atom": 32, "cohesive_energy_eV_per_atom": 4.31, "band_gap_eV": 0.0, "states_at_fermi_level_per_eV_per_atom": 0.41, "unenhanced_sommerfeld_coefficient_mJ_per_K2_per_mol_of_atoms": 0.98, "density_g_per_cm3": 6.16, "volume_Å3_per_atom": 25.8, "magnetic_order": "ferromagnetic", "kind_of_order_is_decided_in_this_method": true, "net_moment_μB_per_formula_unit": 2.0, "formation_energy_with_spin_orbit_eV_per_atom": -0.831, "band_gap_with_spin_orbit_eV": 0.0, "states_at_fermi_level_with_spin_orbit_per_eV_per_atom": 0.42, "dimensions_of_bonding": 3, "is_polar": false, "nearest_neighbours_Å": {"Ti–Te": 2.79}, "neighbours": {"Ti": "6 Te at 2.79 Å and 1 Ti at 3.08 Å [TiTe₆ octahedron]", "Te": "4 Ti at 2.79 Å"}, "lowest_mixture_of_other_formulas": [{"formula": "Ti5Te8", "space_group": "C2/m", "share_of_atoms": 0.65, "formation_energy_eV_per_atom": -0.867, "structure_is_from": "the Materials Project"}, {"formula": "Ti3Te4", "space_group": "C2/m", "share_of_atoms": 0.35, "formation_energy_eV_per_atom": -0.875, "structure_is_from": "the Materials Project"}], "energy_above_that_mixture_meV_per_atom": 32}, "structure": {"cell": {"a": 6.868, "c": 18.949}, "sites": [["Ti", "12c", 0, 0, 0.1687], ["Te", "18e", 0.3394, 0, 0.25]], "relaxed_in": "r²SCAN+rVV10", "before_relaxation": {"source": "a calculated one from the Alexandria database", "space_group": "R-3c", "cell": {"a": 6.881, "c": 18.764}, "sites": [["Ti", "12c", 0, 0, 0.1723], ["Te", "18e", 0.3436, 0, 0.25]]}}, "notes_on_the_results": {"notes": ["Through its 6 Te, Ti shares a face with 1 Ti, edges with 3 Ti, and corners with 9 Ti (Ti–Te–Ti 131 to 133°).", "Another structure of this formula, one built by analogy with a form of Ti₂Se₃, in space group P-31c, lies 29 meV per atom below the crystal. That structure has a formation energy of −0.866 eV per atom and 25.2 Å³ per atom, and is listed with 20 atoms in its primitive cell. On its own mesh of k-points, that structure's gap is zero in r²SCAN+rVV10 (a full calculation may find another magnetic order, and a gap that differs by about 1 eV).", "The Ti ions lie on a symmetry axis and, by a rough count from the net moment, may have their d level partly filled, and no run started from a Jahn–Teller distortion that alternates from ion to ion. So r²SCAN+rVV10 could have missed a gap that needs such a distortion, or an order of the orbitals or charges."]}, "run_times": {"relaxation_and_ground_state": ["The learned potential PET-MAD, first guess at the structure, which DFT may not use (10 atoms): 15 s on 4 vCPUs (AMD EPYC).", "r²SCAN+rVV10 single point, 7 runs (10 atoms): from 8 s (5×5×5 k-mesh, light settings) to 25 s (5×5×5 k-mesh, spin-polarised, light settings) on 4 vCPUs (AMD EPYC), summing to 1.9 min.", "r²SCAN+rVV10 single point, 14 runs (spin-polarised): from 10 s (20 atoms, 64 k-points, light settings) to 80 s (40 atoms, 84 k-points) on 16 vCPUs (AMD EPYC), summing to 6.0 min.", "r²SCAN+rVV10 relaxation, 7 runs (spin-polarised): from 17 s (10 atoms, 196 k-points, 6 steps) to 1.9 min (40 atoms, 40 k-points, 6 steps) on 16 vCPUs (AMD EPYC), summing to 4.7 min.", "r²SCAN+rVV10 single point with band energies (10 atoms, 7×7×7 k-mesh, bands at 94 k-points, spin-polarised): 20 s on 16 vCPUs (AMD EPYC).", "r²SCAN+rVV10 single point with density of states (10 atoms, 108 k-points, 864-point k-mesh for the density of states, spin-polarised): 14 s on 16 vCPUs (AMD EPYC).", "r²SCAN+rVV10+SOC single point with density of states (10 atoms, 108 k-points, 864-point k-mesh for the density of states): 2.5 min on 16 vCPUs (AMD EPYC).", "Together these used 3.8 vCPU-hours."]}}